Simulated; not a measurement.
{"formula": "Sc2V2O7", "space_group": "Fd-3m", "property": "a calculation that gave no result", "of": {"calculation": "magnetocrystalline anisotropy", "settings": {"functional": "r2SCAN", "self-consistent": false}}, "method": {"name": "magnetocrystalline anisotropy, for the crystal as relaxed in r²SCAN+U (U = 1 eV on V)", "program": "dft"}, "notes": ["The remaining notes are on the crystal's structure and ground state.", "r²SCAN+U can choose the wrong magnetic order, or give one to a crystal that really has none.", "A U can give moments to a compound with one d electron that really has none, as it does the metal SrVO₃, and VO₂, whose ions really pair."], "caution": "The crystal's structure or ground state is in some doubt; see the notes after the results.", "structure": {"origin_choice": 2, "cell": {"a": 9.694}, "sites": [["Sc", "16c", 0, 0, 0], ["V", "16d", 0.5, 0.5, 0.5], ["O", "8a", 0.125, 0.125, 0.125], ["O", "48f", 0.4128, 0.125, 0.125]], "relaxed_in": "r²SCAN+U (U = 1 eV on V)", "starting_structure": "a calculated one from the Alexandria database"}, "ground_state": {"method": "r²SCAN+U", "program": "dft", "energy_above_hull_meV_per_atom": 56, "magnetic_order": "ferromagnetic"}, "notes_on_the_results": {"notes": ["No orbital moments are given, since r²SCAN loses the gap that the crystal has in its ground state; and since the spins' response to spin–orbit coupling could not be solved in second variation. The finest k-mesh has 216 points, with a smearing of 0.1 eV. By its cubic symmetry the crystal has no anisotropy of second order.", "The remaining notes are on the crystal's structure and ground state.", "Another structure of this formula, one from the Materials Project in space group C2/m, lies 38 meV per atom below the crystal.", "The gap depends on the magnetic order: on the k-points of the final runs in r²SCAN+U, an order with opposed spins at +5.1 meV per V has a gap about 0.4 eV wider than the given order's."]}, "run_times": {"this_calculation": ["r²SCAN single point with force-theorem magnetic anisotropy, stopped by an error (22 atoms, 4×4×4 k-mesh, spin-polarised): 21 s on 16 vCPUs (AMD EPYC).", "r²SCAN single point, 2 runs (22 atoms, spin-polarised): 32 s (4×4×4 k-mesh) and 35 s (6×6×6 k-mesh) on 4 vCPUs (AMD EPYC).", "Together these used 10 vCPU-minutes."]}}